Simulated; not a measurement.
{"formula": "LaGd2Mg3Pd2Au", "space_group": "Amm2", "property": "relaxed structure and formation energy", "method": {"name": "r²SCAN", "program": "dft", "known_error": "On alloys and other crystals with few anions or none in our tests, it missed measured formation enthalpies by 0.05 eV per atom and volumes by 1.5% on average. Its competing phases and elements may have used any of our builds. Put on one zero, their energies agreed within 0.13 meV per atom in nine of ten, but about one magnetic run in fifty ended in another state."}, "notes": ["A learned potential took the relaxation's first steps, and DFT finished it. No distortion of lower symmetry was looked for, except any that an order of spins or orbitals brings, so the crystal may be unstable against one.", "The values with spin–orbit coupling rest on a further run, with no atom moved and the spins started along c. All the others leave it out.", "The hull is built from a list of measured and predicted phases of these elements, in the same method. Most of those were relaxed by a learned potential and then loosely by DFT, which in a few left the potential's cell as it was.", "In our tests the cohesive energies of 22 transition metals missed by 0.4 eV per atom on average, and a compound carries its elements' errors in proportion.", "The states at the Fermi level are averaged over about 0.1 eV.", "A label such as Mg1 counts that element's sites, in the structure's order.", "Our list of phases has no other structure of this formula, so none was compared.", "r²SCAN can choose the wrong magnetic order in a metal."], "structure": {"cell": {"a": 4.106, "b": 13.125, "c": 7.677}, "sites": [["La", "2a", 0, 0, 0], ["Gd", "4d", 0, 0.2073, 0.3715], ["Mg", "2b", 0.5, 0, 0.3414], ["Mg", "4e", 0.5, 0.1244, 0.698], ["Pd", "4e", 0.5, 0.1684, 0.0802], ["Au", "2a", 0, 0, 0.5751]], "relaxed_in": "r²SCAN", "before_relaxation": {"source": "a calculated one from the Open Quantum Materials Database", "space_group": "Amm2", "cell": {"a": 4.132, "b": 13.101, "c": 7.646}, "sites": [["La", "2a", 0, 0, 0], ["Gd", "4d", 0, 0.2065, 0.3741], ["Mg", "2b", 0.5, 0, 0.3395], ["Mg", "4e", 0.5, 0.1251, 0.7014], ["Pd", "4e", 0.5, 0.1686, 0.0818], ["Au", "2a", 0, 0, 0.5754]]}}, "values": {"formation_energy_eV_per_atom": -0.661, "energy_above_hull_meV_per_atom": 5, "cohesive_energy_eV_per_atom": 3.85, "band_gap_eV": 0.0, "states_at_fermi_level_per_eV_per_atom": 0.69, "unenhanced_sommerfeld_coefficient_mJ_per_K2_per_mol_of_atoms": 1.63, "density_g_per_cm3": 7.51, "volume_Å3_per_atom": 22.99, "magnetic_order": "antiferromagnetic", "kind_of_order_is_decided_in_this_method": true, "net_moment_μB_per_formula_unit": 0.0, "formation_energy_with_spin_orbit_eV_per_atom": -0.67, "band_gap_with_spin_orbit_eV": 0.0, "states_at_fermi_level_with_spin_orbit_per_eV_per_atom": 0.68, "dimensions_of_bonding": 3, "is_polar": true, "nearest_neighbours_Å": {"Mg–Au": 2.73, "Mg–Pd": 2.87, "Gd–Pd": 3.07, "La–Pd": 3.08}, "neighbours": {"La": "4 Pd at 3.08 Å, 1 Au at 3.26 Å and 6 Mg (2 at 3.33 and 4 at 3.50 Å)", "Gd": "4 Pd (2 at 3.07 and 2 at 3.08 Å), 1 Au at 3.14 Å and 6 Mg (2 at 3.30 and 4 at 3.42 Å)", "Mg1": "2 Au at 2.73 Å, 2 Pd at 2.98 Å, 2 Mg at 3.19 Å, 2 La at 3.33 Å and 4 Gd at 3.42 Å", "Mg2": "2 Au at 2.79 Å, 2 Pd at 2.87 and 2.99 Å, 2 Mg at 3.19 and 3.27 Å, 4 Gd (2 at 3.30 and 2 at 3.42 Å) and 2 La at 3.50 Å", "Pd": "3 Mg (1 at 2.87, 1 at 2.98 and 1 at 2.99 Å), 4 Gd (2 at 3.07 and 2 at 3.08 Å) and 2 La at 3.08 Å", "Au": "6 Mg (2 at 2.73 and 4 at 2.79 Å), 2 Gd at 3.14 Å and 1 La at 3.26 Å"}, "shortest_distances_of_other_pairs_Å": {"La–Gd": 3.94, "Gd–Gd": 4.0}, "lowest_mixture_of_other_formulas": [{"formula": "GdMgPd", "space_group": "P-62m", "share_of_atoms": 0.444, "formation_energy_eV_per_atom": -0.646, "structure_is_from": "the Materials Project"}, {"formula": "La3Mg3Pd2Au", "space_group": "P-62m", "share_of_atoms": 0.333, "formation_energy_eV_per_atom": -0.675, "structure_is_from": "OQMD"}, {"formula": "GdMgAu", "space_group": "P-62m", "share_of_atoms": 0.222, "formation_energy_eV_per_atom": -0.691, "structure_is_from": "the Materials Project"}], "energy_above_that_mixture_meV_per_atom": 5}, "notes_on_the_results": {"notes": ["The formation energy is relative to double hcp La, ferromagnetic hcp Gd, hcp Mg, fcc Pd (ferromagnetic in r²SCAN, unlike the real metal; the moments lower that metal by about 10 meV per Pd atom) and fcc Au."]}, "run_times": {"relaxation_and_ground_state": ["The learned potential PET-OMat, first guess at the structure, which DFT may not use (9 atoms): 11 s on 4 vCPUs (AMD EPYC).", "r²SCAN single point, 5 runs (9 atoms, spin-polarised): from 13 s (54 k-points) to 27 s (250 k-points, light settings) on 4 vCPUs (AMD EPYC), summing to 1.9 min.", "r²SCAN single point, 15 runs (spin-polarised): from 10 s (9 atoms, 224 k-points, light settings) to 38 s (18 atoms, 240 k-points) on 16 vCPUs (AMD EPYC), summing to 5.0 min.", "r²SCAN relaxation, 2 runs (spin-polarised): 16 s (9 atoms, 180 k-points, 5 steps) and 61 s (18 atoms, 240 k-points, 4 steps) on 16 vCPUs (AMD EPYC).", "r²SCAN single point with band energies (18 atoms, 240 k-points, bands at 102 k-points, spin-polarised): 66 s on 16 vCPUs (AMD EPYC).", "r²SCAN single point with density of states (18 atoms, 48 k-points, 384-point k-mesh for the density of states, spin-polarised): 28 s on 16 vCPUs (AMD EPYC).", "r²SCAN+SOC single point with density of states (18 atoms, 48 k-points, 384-point k-mesh for the density of states): 66 s on 16 vCPUs (AMD EPYC).", "Together these used 2.5 vCPU-hours."]}}